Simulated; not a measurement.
{"formula": "Ba3GdInS6", "space_group": "R-3c", "property": "lattice thermal conductivity", "of": {"temperature_K": 300}, "method": {"name": "the phonons' Boltzmann equation with three-phonon, four-phonon and isotope scattering but none by spins, and wave-like tunnelling between branches, on forces from r²SCAN+rVV10", "program": "The DFT code, phono3py 4.13 and FourPhonon 1.3, with our own scripts for the force constants", "known_error": "In our test of r²SCAN near 300 K on 44 crystals that are bonded in three dimensions, it lay typically 13% above single crystals' measured values and 50% above polycrystals', and one in ten was off by a factor of 2. None of those was a metal or a magnet, or held hydrogen."}, "notes": ["The conductivity is a mean over directions, for the perfect lattice as it is at 0 K, whether or not that survives to this temperature.", "The force constants were fitted to the forces in 64 randomly displaced supercells, with Born charges found by perturbation theory with PBEsol, on the crystal as relaxed in that.", "The forces are those of the ferromagnetic state that was calculated, at 0 K. Heat that the spins carry is left out, and so is their scattering of phonons. That scattering would lower the lattice's part, above all where the spins are disordered. In our test at 300 K, MnF₂, MnO and MnTe, and NiO and Fe₂O₃ with a U, came out at 0.7 to 1.4 times their measured conductivities, but Cr₂O₃ at 3.4 times.", "The strongest bonds set the cubic forces' share, which says little of a loosely held atom.", "The carriers' medians are weighted by the heat that each mode carries, and that of the free path needn't be the product of the other two. These medians follow whichever modes still carry the heat, so more scattering can raise them.", "Branches are counted from the lowest at each wavevector.", "The phonons' mesh has 375 wavevectors, and a listed mode's share of the heat is that of all its equivalent wavevectors together. The modes nearest Γ also stand for the longer waves that the mesh misses, so their shares, and those of the lowest frequencies, depend on the mesh.", "Tunnelling between branches is in the conductivity, and is left out of the shares of the heat and of the medians.", "The heat capacity and the diffusivity too are the vibrations' alone.", "Wavevectors q are in the reciprocal axes of the conventional cell.", "The remaining notes are on the crystal's structure and ground state.", "The gap in r²SCAN+rVV10 is typically 20 to 30% too narrow, by our tests.", "r²SCAN+rVV10 can choose the wrong magnetic order, or give one to a crystal that really has none."], "caution": "The crystal's structure or ground state is in some doubt; see the notes after the results.", "values": {"conductivity_W_per_m_K": 1.9, "conductivity_by_axis_W_per_m_K": {"a": 1.7, "b": 1.7, "c": 2.4}, "isotopically_pure_conductivity_W_per_m_K": 1.9, "conductivity_in_100_nm_grains_W_per_m_K": 1.3, "conductivity_by_axis_within_one_100_nm_grain_W_per_m_K": {"a": 1.2, "b": 1.2, "c": 1.7}, "frequency_below_which_heat_is_carried_in_100_nm_grains_cm-1": {"50%": 46, "90%": 149}, "percent_of_heat_by_the_lowest_three_branches_in_100_nm_grains": 65, "lattice_thermal_diffusivity_mm2_per_s": 1.3, "isochoric_heat_capacity_MJ_per_m3_K": 1.47, "heat_carriers": {"median_free_path_nm": 37, "median_speed_km_per_s": 2.3, "median_lifetime_ps": 13, "percent_of_heat_capacity_that_carries_half_the_heat": 0.51}, "frequency_below_which_heat_is_carried_cm-1": {"50%": 34, "90%": 116}, "percent_of_heat_by_frequency_cm-1": {"0 to 20": 15, "20 to 40": 41, "40 to 60": 23, "60 to 80": 5, "80 to 100": 3, "100 to 120": 3, "120 to 140": 2, "140 to 160": 1, "160 to 180": 1, "180 to 200": 1, "over 200": 4}, "percent_of_heat_by_branch": {"1": 21, "2": 27, "3": 29, "4": 2, "5": 2, "6": 1, "7 to 66": 19}, "modes_that_carry_the_most_heat": [{"branch": 3, "at": "q = (1/5, 0, 0)", "equivalent_wavevectors": 6, "frequency_cm-1": 27, "speed_km_per_s": 4.2, "lifetime_ps": 30, "percent_of_heat": 6.7}, {"branch": 3, "at": "q = (0, 0, 1/5)", "equivalent_wavevectors": 2, "frequency_cm-1": 24, "speed_km_per_s": 4.8, "lifetime_ps": 72, "percent_of_heat": 5.5}, {"branch": 2, "at": "q = (1/5, 0, 0)", "equivalent_wavevectors": 6, "frequency_cm-1": 15, "speed_km_per_s": 2.4, "lifetime_ps": 55, "percent_of_heat": 4.1}, {"branch": 3, "at": "q = (1/5, 0, 1/5)", "equivalent_wavevectors": 6, "frequency_cm-1": 35, "speed_km_per_s": 4.1, "lifetime_ps": 20, "percent_of_heat": 3.5}, {"branch": 1, "at": "q = (1/5, 0, 0)", "equivalent_wavevectors": 6, "frequency_cm-1": 15, "speed_km_per_s": 2.3, "lifetime_ps": 48, "percent_of_heat": 3.4}, {"branch": 2, "at": "q = (0, 1/5, 1/5)", "equivalent_wavevectors": 6, "frequency_cm-1": 22, "speed_km_per_s": 2.6, "lifetime_ps": 48, "percent_of_heat": 3.4}, {"branch": 2, "at": "q = (1/5, 0, 1/5)", "equivalent_wavevectors": 6, "frequency_cm-1": 21, "speed_km_per_s": 2.6, "lifetime_ps": 45, "percent_of_heat": 3.2}, {"branch": 3, "at": "q = (0, 1/5, 1/5)", "equivalent_wavevectors": 6, "frequency_cm-1": 33, "speed_km_per_s": 4.0, "lifetime_ps": 17, "percent_of_heat": 2.9}], "heat_capacity_weighted_anharmonic_linewidth_percent_of_frequency": 2.8, "cubic_forces_at_classical_thermal_displacements_percent_of_harmonic": 18, "four_phonon_percent_of_heat_carrying_phonons_scattering": 4, "tunnelling_percent_of_conductivity": 11}, "structure": {"cell": {"a": 12.107, "c": 13.84}, "sites": [["Ba", "18e", 0.3805, 0, 0.25], ["Gd", "6a", 0, 0, 0.25], ["In", "6b", 0, 0, 0], ["S", "36f", 0.0274, 0.1841, 0.3836]], "relaxed_in": "r²SCAN+rVV10", "starting_structure": "a measured one from the Crystallography Open Database"}, "ground_state": {"method": "r²SCAN+rVV10", "program": "dft", "energy_above_hull_meV_per_atom": 0, "magnetic_order": "ferromagnetic", "kind_of_order_is_decided_in_this_method": false}, "notes_on_the_results": {"notes": ["The conductivity would be 4% higher without four-phonon scattering, and unchanged in the relaxation-time approximation.", "Our own correction for the longest sound waves, which phono3py's mesh samples poorly, gives 14% of the conductivity.", "The grains' walls are taken to scatter every phonon. The conductivity in grains includes 0.22 W/(m K) of tunnelling, which was calculated again with the walls' scattering added to the modes' widths. The values by axis within one grain include tunnelling.", "Tunnelling isn't calculated again for the mean values without four-phonon scattering and with one isotope of each element, but is held at 0.22 W/(m K).", "By the fitted force constants, the lowest optical mode at Γ is 61 cm⁻¹, with 51% of its kinetic energy on Gd, 34% on Ba and 15% on S; and the lowest mode of the waves that double the cell, at q = (1/2, 0, 1/2), is 43 cm⁻¹, moving the atoms mostly perpendicular to c, with 50% of its kinetic energy on Ba, 21% on Gd and 19% on S. A mode can be low because its atoms are heavy, so these shares needn't show which atom is held most loosely.", "A separate calculation of its harmonic spectrum, by frozen waves, found no imaginary mode at its own wavevectors.", "The remaining notes are on the crystal's structure and ground state.", "The magnetic order is undecided, since the lowest states are too close to rank with confidence."]}, "run_times": {"this_property": ["Drawing of randomly displaced supercells: 1 s on 4 vCPUs (AMD EPYC).", "r²SCAN+rVV10 single point, 68 runs (spin-polarised): from 17 s (66 atoms, 4 k-points) to 2.0 min (110 atoms, 2×2×2 k-mesh) on 16 vCPUs (AMD EPYC), summing to 56 min.", "PBEsol single point (22 atoms, 3×3×3 k-mesh, spin-polarised): 30 s on 4 vCPUs (AMD EPYC).", "PBEsol single point (22 atoms, 108 k-points, spin-polarised): 16 s on 16 vCPUs (AMD EPYC).", "PBEsol relaxation (22 atoms, 3×3×3 k-mesh, spin-polarised, 5 steps): 15 s on 16 vCPUs (AMD EPYC).", "PBEsol single point with band energies, 2 runs (22 atoms, 108 k-points, spin-polarised): 19 s (bands at 15 k-points) and 27 s (bands at 27 k-points) on 16 vCPUs (AMD EPYC).", "PBEsol DFPT permittivity and Born charges with their ground state (22 atoms, 32 k-points, further k-points of its own for the field's response, spin-polarised): 75 s on 16 vCPUs (AMD EPYC).", "phono3py and FourPhonon, phonon Boltzmann transport with three-phonon scattering and randomly sampled four-phonon processes, after a fit of force constants to given forces (22 atoms, 375 three-phonon q-points): 6.8 min on 16 vCPUs (AMD EPYC).", "Together these used 18 vCPU-hours."]}}